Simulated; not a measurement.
{"formula": "MnH2CPO6", "space_group": "C2/m", "property": "vacancy", "of": {"defect": "H vacancy", "charge": 0}, "method": {"name": "r²SCAN+U (U = 1.7 eV on Mn) supercell, relaxed in a fixed cell", "program": "dft", "known_error": ""}, "notes": ["It is in an antiferromagnetic supercell of 88 atoms that repeats every 10.4 Å.", "In the compound the chemical potential of H is at most its element's, and wherever it is lower, the vacancy costs less by as much.", "Only the neutral defect was calculated, though in a crystal with a gap a charged one may cost less.", "The remaining notes are on the crystal's structure and ground state.", "In our tests on oxides of divalent Mn or Ni, the gap in r²SCAN with a U was mostly too narrow, by up to 1.8 eV.", "r²SCAN+U can choose the wrong magnetic order, or give one to a crystal that really has none."], "values": {"formation_energy_with_its_atom_put_in_its_element_eV": 2.27, "element_as": "H₂ molecules", "change_of_net_moment_muB": 1.0}, "structure": {"cell": {"a": 5.999, "b": 15.053, "c": 5.517, "beta": 111.87}, "sites": [["Mn", "4g", 0, 0.1922, 0], ["H", "8j", 0.2213, 0.4049, 0.3228], ["C", "4i", 0.103, 0, 0.9478], ["P", "4h", 0, 0.329, 0.5], ["O", "8j", 0.1114, 0.2758, 0.7503], ["O", "8j", 0.1787, 0.0744, 0.9106], ["O", "8j", 0.2084, 0.39, 0.4926]], "relaxed_in": "r²SCAN+U (U = 1.7 eV on Mn)", "starting_structure": "a measured one from the Crystallography Open Database"}, "ground_state": {"method": "r²SCAN+U", "program": "dft", "energy_above_hull_meV_per_atom": 25, "magnetic_order": "antiferromagnetic"}, "notes_on_the_results": {"notes": ["Relaxing moves the nearest atom, O, by 0.46 Å outwards. The distances that shorten by 0.4 Å or more, to under 3.6 Å, are 1 Mn–O from 2.96 to 2.27 Å, 1 O–O from 3.40 to 2.97 Å and 1 O–O from 3.48 to 3.08 Å.", "The crystal's gap in r²SCAN+U is 3.31 eV, and the vacancy leaves 1.0 empty states in it, about 0.7 eV above the valence band, and 1.0 empty states in it, about 2.9 eV above the valence band. Further empty levels lie down to about 0.3 eV under the conduction band.", "If H's charge in the crystal is +1, as was assumed, its vacancy leaves one hole. A U can hold it on single atoms, so relaxations were started with it on chosen atoms, and with none chosen. In the lowest, it goes mainly to 1 Mn at 5.2 Å from the empty site. The moment within that atom's sphere is 3.4 μB, against 4.3 in the crystal. Every start ended in that state. No start put a hole on an anion. Other placements may be lower.", "A learned potential (PET-OMat) gave DFT its first guess. It also pushed the atoms around this vacancy to look for other minima, and the lowest that it reached in that way led DFT to the same energy as another starting structure."]}, "run_times": {"this_property": ["The learned potential PET-OMat, relaxations of a supercell with a vacancy (87 atoms, 1 defect position): 3.9 min on 16 vCPUs (AMD EPYC).", "r²SCAN+U relaxation in a fixed cell, 7 runs (8 k-points, spin-polarised): from 75 s (87 atoms, 12 steps) to 4.9 min (87 atoms, 23 steps) on 16 vCPUs, summing to 18 min.", "r²SCAN+U single point, 3 runs (spin-polarised): from 7 s (44 atoms, 16 k-points) to 61 s (87 atoms, 24 k-points) on 16 vCPUs, summing to 80 s.", "Together these used 6.1 vCPU-hours.", "Its runs, timed or not, include those on the perfect crystal, but not any shared ones behind its element's energy."]}}